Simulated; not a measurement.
{"formula": "RbMnF3", "space_group": "Pm-3m", "property": "magnetic ordering temperature, exchange couplings and magnons", "method": {"name": "r²SCAN+U (U = 1.7 eV on Mn) fit to collinear orders' energies, with a classical Monte Carlo", "program": "The DFT code and UppASD 6.0.2", "known_error": "On oxides and fluorides with a U it was mostly too low, and came within a quarter of the measured ordering temperature for 7 of 9 in our first test but only 1 of 11 in a second, where it gave 0.1 to 2 times the measured one, and it was far too high for a ferromagnetic iodide."}, "notes": ["The couplings are from the energies of collinear orders, with the relaxed crystal held. 14 runs were made, in cells of up to 20 atoms. The k-meshes have 32 to 64 points.", "The magnons are from linear spin-wave theory without anisotropy.", "The Curie–Weiss temperature is much rougher than an ordering temperature, and can have the wrong sign where couplings compete.", "A coupling's neighbours are the number of such pairs that an atom of its first site has, on average.", "With the same couplings, quantum spins S would have mean-field and Curie–Weiss temperatures (S + 1)/S times as large as these classical ones.", "With a U the couplings and magnons may still be too strong. Classical spins order too low, which can hide that in the temperature.", "The remaining notes are on the crystal's structure and ground state.", "In our tests on five chlorides and bromides, the gap in r²SCAN with a U was up to 1.5 eV too narrow. We have tested no fluoride, whose gap may be several eV too narrow.", "r²SCAN+U can choose the wrong magnetic order, or give one to a crystal that really has none."], "structure": {"cell": {"a": 4.244}, "sites": [["Rb", "1a", 0, 0, 0], ["Mn", "1b", 0.5, 0.5, 0.5], ["F", "3c", 0, 0.5, 0.5]], "relaxed_in": "r²SCAN+U (U = 1.7 eV on Mn)", "starting_structure": "a calculated one from the Materials Project"}, "values": {"neel_temperature_K": 76, "mean_field_temperature_K": 106, "curie_weiss_temperature_K": -116, "model_keeps_the_order": true, "magnon_bandwidth_meV": 11, "fastest_magnon_speed_km_per_s": 4.1, "mean_spins_with_what_they_induce_μB": {"Mn": 5.0}, "chief_couplings": [{"pair": "Mn–Mn", "distance_Å": 4.24, "neighbours": 6, "spins": "opposed", "J_meV": -4.79}, {"pair": "Mn–Mn", "distance_Å": 6.0, "neighbours": 12, "spins": "parallel", "J_meV": -0.1}, {"pair": "Mn–Mn", "distance_Å": 8.49, "neighbours": 6, "spins": "parallel", "J_meV": -0.02}]}, "measured": ["The measured magnetic order is antiferromagnetic, in a G-type pattern, at low temperature (quoted by Windsor and Stevenson, Proceedings of the Physical Society, 1966).", "The measured Néel temperature is 83.5 K (quoted by arXiv:2110.13026, 2021).", "A real order can be non-collinear, or repeat over a longer distance than any of the few arrangements that are calculated.", "Measured: Curie-Weiss temperature -119 K (cubic perovskite).", "Measured: Curie-Weiss temperature -136 K.", "Measured: Néel temperature 82 K (single crystal, ultrasonic attenuation).", "Measured: Néel temperature 83 K (perovskite)."], "ground_state": {"method": "r²SCAN+U", "program": "dft", "energy_above_hull_meV_per_atom": 0, "magnetic_order": "antiferromagnetic"}, "notes_on_the_results": {"notes": ["They are fitted to E = −Σ J e·e over pairs of unit vectors, so a positive J favours parallel spins. There are 4 couplings, out to 8.5 Å, which take in those of longer bonds. Of the couplings, 1 is too small to tell from none, and taken as none. The fit misses the energies by 0.01 meV per spin, where those energies span 29 meV per spin.", "All of one atom's couplings add up to: Mn +27.4 meV. In such a sum each counts as positive where it favours this order. In the model, parallel spins lie 29 meV per spin above this order, with the structure held.", "In the model this order is stable against every small turn, so no spiral, canting or other order lies lower."]}, "run_times": {"this_property": ["r²SCAN+U single point, 14 runs (spin-polarised): from 7 s (10 atoms, 4×4×4 k-mesh) to 15 s (20 atoms, 32 k-points) on 4 vCPUs (AMD EPYC), summing to 2.6 min.", "UppASD, classical Heisenberg Monte Carlo temperature scan with the model's ground state and spin waves (2 spins and 24 couplings per cell, supercells of some thousands of spins): 25 s on 16 vCPUs (Intel Xeon).", "Together these used 17 vCPU-minutes."]}}